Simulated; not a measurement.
{"formula": "Pt2AsTe", "space_group": "R3m", "property": "plasma frequency and Fermi velocity", "method": {"name": "r²SCAN+rVV10", "program": "The DFT code and BoltzTraP2 26.3.1", "known_error": "In our tests on 28 metals, its plasma frequencies missed the measured ones by 13% in the median and were mostly too high, most of all in the magnets Fe and FeSn, at 1.7 and 2.6 times the measured."}, "notes": ["BoltzTraP2 interpolated the bands from 290 irreducible k-points. The sums over the Fermi surface are at 300 K, without spin–orbit coupling. The plasma frequency is Drude's, unscreened. All electrons are taken to have one mean free path λ, which isn't calculated. Correlations that make electrons heavier are left out."], "values": {"plasma_frequency_eV": 5.97, "rms_fermi_velocity_1e5_m_per_s": 8.69, "resistivity_times_mean_free_path_1e-16_ohm_m2": 12.6, "lowest_plasma_frequency_eV": 4.33, "highest_plasma_frequency_eV": 6.64, "resistivity_times_mean_free_path_along_best_axis_1e-16_ohm_m2": 10.4, "resistivity_times_mean_free_path_along_worst_axis_1e-16_ohm_m2": 21.5}, "structure": {"cell": {"a": 3.852, "c": 19.552}, "sites": [["Pt", "3a", 0, 0, 0], ["Pt", "3a", 0, 0, 0.2526], ["As", "3a", 0, 0, 0.5382], ["Te", "3a", 0, 0, 0.7355]], "relaxed_in": "r²SCAN+rVV10", "starting_structure": "a calculated one from the Alexandria database"}, "ground_state": {"method": "r²SCAN+rVV10", "program": "dft", "energy_above_hull_meV_per_atom": 112, "magnetic_order": "none"}, "notes_on_the_results": {"notes": ["The plasma frequency is 6.64 eV in the ab plane and 4.33 along c, with a root mean square of 5.97. On their own k-mesh, these sums have 0.38 states per eV and atom at the Fermi level.", "The resistivity times λ is 10.4 × 10⁻¹⁶ Ω m² in the ab plane and 21.5 along c, with a harmonic mean of 12.6."]}, "run_times": {"this_property": ["r²SCAN+rVV10 single point with band energies, 3 runs (4 atoms, 500 k-points): from 26 s (bands at 98 k-points) to 37 s (bands at 320 k-points) on 4 vCPUs (Intel Xeon), summing to 94 s.", "BoltzTraP2, band interpolation and Boltzmann transport, 2 runs (4 atoms, 4 bands): 9 s (290 irreducible k-points) and 10 s (98 irreducible k-points) on 4 vCPUs (AMD EPYC).", "Together these used 7.5 vCPU-minutes."]}}